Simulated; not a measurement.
{"series": "Permittivity and gap: rutile TiO₂ with n times 2 In for Ti and 1 W for Ti, in the lowest arrangement found, stress-free", "what_changes": "the share", "about": "These values are gathered from the members' own records, and the series may have further members that aren't given here. A pair of members is compared in the methods that have both. The methods disagree on it if two put it in opposite orders, each by more than any stated margin, and it's otherwise too close to tell if one is within that margin. Signs are counted likewise. A percentage is null where the mean size is within the margin. Agreement between methods doesn't show that they're right.", "quantities": [{"quantity": "1000 over the mean static permittivity", "methods_and_checks": [{"for": ["n = 0"], "about": "DFT in VASP at 0 K, in small ordered cells, from structures that the learned potential PET-MAD proposed. Each functional has its own relaxations. A ferroelectric cell's permittivity is that of one frozen domain. So a dopant or strain that makes it more polar can lower it here, and yet raise it at room temperature, by bringing the Curie point nearer. No such permittivity has a check against measurements. Of the checks against measurements that bear on such cells, r²SCAN+rVV10 passed 1 and missed 2, as the members' records say. Undoped rutile TiO₂ is much too soft here. Its permittivity in r²SCAN+rVV10 is about 270 along a and 440 along c, against a measured 90 and 167 at room temperature, and 115 and 251 at 4 K (Samara and Peercy). So it probably turns polar too readily with strain or dopants. In PBEsol even the stress-free crystal distorts, by its vibration at (½, ½, ¼), which the real one doesn't."}, {"for": ["n = 1 in 16 formula units, Ti₁₃In₂WO₃₂", "n = 1 in 8 formula units, Ti₅In₂WO₁₆"], "about": "DFT in VASP at 0 K, in small ordered cells, from structures that the learned potential PET-MAD proposed. Each functional has its own relaxations. A ferroelectric cell's permittivity is that of one frozen domain. So a dopant or strain that makes it more polar can lower it here, and yet raise it at room temperature, by bringing the Curie point nearer. No such permittivity has a check against measurements. Of the checks against measurements that bear on such cells, r²SCAN+rVV10 passed 1 and missed 3, as the members' records say. It missed the check of changes with doping and alloying. A doped cell is one arrangement in one shape of cell, either of which can decide the sign of a change. Undoped rutile TiO₂ is much too soft here. Its permittivity in r²SCAN+rVV10 is about 270 along a and 440 along c, against a measured 90 and 167 at room temperature, and 115 and 251 at 4 K (Samara and Peercy). So it probably turns polar too readily with strain or dopants. In PBEsol even the stress-free crystal distorts, by its vibration at (½, ½, ¼), which the real one doesn't."}], "members": [{"member": "n = 0", "note": "Its own record lists a doubt.", "r²SCAN+rVV10": 3.1, "LDA": 4.1}, {"member": "n = 1 in 16 formula units, Ti₁₃In₂WO₃₂", "note": "As the cell repeats, its added In and W atoms form endless rows of sites under 4.7 Å apart. By formal charges, its ions' shifts give a polarisation in µC/cm² of 8.9 in r²SCAN+rVV10, 10.1 in PBEsol and 7.4 in the LDA. Its own record lists a doubt.", "r²SCAN+rVV10": 7.5, "LDA": 7.7}, {"member": "n = 1 in 8 formula units, Ti₅In₂WO₁₆", "note": "As the cell repeats, its added W and In atoms form endless rows of sites under 4.7 Å apart. By formal charges, its ions' shifts give a polarisation in µC/cm² of 13.7 in r²SCAN+rVV10, 13.9 in PBEsol and 13 in the LDA. Its own record lists a doubt.", "r²SCAN+rVV10": 11.2, "LDA": 11.2}], "agreement": {"margin": 0.3, "all methods": {"on_each_member's_sign": {"agree": 3, "disagree": 0}, "on_each_pair's_order": {"agree": 2, "disagree": 1}}, "LDA against r²SCAN+rVV10": {"on_each_member's_sign": {"agree": 3, "disagree": 0}, "on_each_pair's_order": {"agree": 3, "disagree": 0}, "mean_difference": 0.4, "mean_absolute_difference_as_percent_of_the_mean_size": 5.5, "mean_absolute_difference_in_changes_between_members_as_percent_of_their_mean_size": 12.3}}}, {"quantity": "the permittivity between fields of ±1 MV/cm along the most polarisable axis", "methods_and_checks": [{"for": ["n = 0"], "about": "DFT in VASP at 0 K, in small ordered cells, from structures that the learned potential PET-MAD proposed. Each functional has its own relaxations. Of the checks against measurements that bear on such cells, r²SCAN+rVV10 passed none and missed 1, as the members' records say."}, {"for": ["n = 1 in 16 formula units, Ti₁₃In₂WO₃₂", "n = 1 in 8 formula units, Ti₅In₂WO₁₆"], "about": "DFT in VASP at 0 K, in small ordered cells, from structures that the learned potential PET-MAD proposed. Each functional has its own relaxations. Of the checks against measurements that bear on such cells, r²SCAN+rVV10 passed none and missed 1, as the members' records say. A doped cell is one arrangement in one shape of cell, either of which can decide the sign of a change."}], "members": [{"member": "n = 0", "note": "Its own record lists a doubt.", "r²SCAN+rVV10": 304.0, "LDA": 272.0}, {"member": "n = 1 in 16 formula units, Ti₁₃In₂WO₃₂", "note": "As the cell repeats, its added In and W atoms form endless rows of sites under 4.7 Å apart. Its own record lists a doubt.", "r²SCAN+rVV10": 195.0, "LDA": 195.0}, {"member": "n = 1 in 8 formula units, Ti₅In₂WO₁₆", "note": "As the cell repeats, its added W and In atoms form endless rows of sites under 4.7 Å apart. Its own record lists a doubt.", "r²SCAN+rVV10": 81.6, "LDA": 80.0}], "agreement": {"margin": 8.2, "all methods": {"on_each_member's_sign": {"agree": 3, "disagree": 0}, "on_each_pair's_order": {"agree": 3, "disagree": 0}}, "LDA against r²SCAN+rVV10": {"on_each_member's_sign": {"agree": 3, "disagree": 0}, "on_each_pair's_order": {"agree": 3, "disagree": 0}, "mean_difference": -11.2, "mean_absolute_difference_as_percent_of_the_mean_size": 5.8, "mean_absolute_difference_in_changes_between_members_as_percent_of_their_mean_size": 14.4}}}, {"quantity": "the gap, in eV", "methods_and_checks": [{"for": ["n = 0"], "about": "DFT in VASP at 0 K, in small ordered cells, from structures that the learned potential PET-MAD proposed. Each functional has its own relaxations, but for the hybrids and any G₀W₀, which are on the r²SCAN+rVV10 structures. Of the checks against measurements that bear on such cells, HSE06 passed 1 and missed none, as the members' records say."}, {"for": ["n = 1 in 16 formula units, Ti₁₃In₂WO₃₂", "n = 1 in 8 formula units, Ti₅In₂WO₁₆"], "about": "DFT in VASP at 0 K, in small ordered cells, from structures that the learned potential PET-MAD proposed. Each functional has its own relaxations, but for the hybrids and any G₀W₀, which are on the r²SCAN+rVV10 structures. Of the checks against measurements that bear on such cells, HSE06 passed 1 and missed none, as the members' records say. A doped cell is one arrangement in one shape of cell, either of which can decide the sign of a change."}], "members": [{"member": "n = 0", "note": "Its own record lists a doubt.", "r²SCAN+rVV10": 2.21, "LDA": 1.84, "HSE06": 3.4, "dielectric-dependent hybrid": 3.0, "G₀W₀": 3.56}, {"member": "n = 1 in 16 formula units, Ti₁₃In₂WO₃₂", "note": "As the cell repeats, its added In and W atoms form endless rows of sites under 4.7 Å apart. Its own record lists a doubt.", "r²SCAN+rVV10": 2.24, "LDA": 1.81, "HSE06": 3.38, "dielectric-dependent hybrid": 3.15}, {"member": "n = 1 in 8 formula units, Ti₅In₂WO₁₆", "note": "As the cell repeats, its added W and In atoms form endless rows of sites under 4.7 Å apart. Its own record lists a doubt.", "r²SCAN+rVV10": 2.59, "LDA": 2.14, "HSE06": 3.78, "dielectric-dependent hybrid": 3.71}], "agreement": {"margin": 0.02, "all methods": {"on_each_member's_sign": {"agree": 3, "disagree": 0}, "on_each_pair's_order": {"agree": 2, "disagree": 1}}, "LDA against r²SCAN+rVV10": {"on_each_member's_sign": {"agree": 3, "disagree": 0}, "on_each_pair's_order": {"agree": 2, "disagree": 1}, "mean_difference": -0.417, "mean_absolute_difference_as_percent_of_the_mean_size": 17.8, "mean_absolute_difference_in_changes_between_members_as_percent_of_their_mean_size": 21.1}, "HSE06 against r²SCAN+rVV10": {"on_each_member's_sign": {"agree": 3, "disagree": 0}, "on_each_pair's_order": {"agree": 2, "disagree": 0, "too_close_to_tell": 1}, "mean_difference": 1.17, "mean_absolute_difference_as_percent_of_the_mean_size": 50.0, "mean_absolute_difference_in_changes_between_members_as_percent_of_their_mean_size": 13.2}, "dielectric-dependent hybrid against r²SCAN+rVV10": {"on_each_member's_sign": {"agree": 3, "disagree": 0}, "on_each_pair's_order": {"agree": 3, "disagree": 0}, "mean_difference": 0.94, "mean_absolute_difference_as_percent_of_the_mean_size": 40.1, "mean_absolute_difference_in_changes_between_members_as_percent_of_their_mean_size": 86.8}}}]}